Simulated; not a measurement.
{"material": "amorphous Dy₂Si₂O₇ on 3C-SiC", "family": "amorphous insulators on silicon, germanium and other cubic channels", "design": {"channel": "3C-SiC", "host": "Dy", "guest": "Si", "share": 0.5, "nitrogen": 0}, "what": "one periodic stack of amorphous Dy₂Si₂O₇ and 3C-SiC(001), with two interfaces", "formula": "Dy16C60O76Si86", "method": "A stack is periodic, with two abrupt interfaces on 3C-SiC(001), and has no native oxide, interlayer, hydrogen or fixed charge. Both of the channel's faces end in Si. The insulator has just enough extra anions to take the electrons of the faces' cut bonds. The insulator was melted and quenched between the faces by the learned potential PET-MAD, with every mass set to 25 u, under restraints that keep the channel whole, its back bonds free of anions, the anions apart and the film unpolarised. Then r²SCAN relaxed it for up to about eight steps at one k-point, with the channel's inner planes held, and lined up the two sides by the potentials at their atoms. The insulator's edges are medians over 6 cells of the glass alone, which PET-MAD quenched and r²SCAN relaxed. They are from PBE0 with 1/ε∞ of exact exchange, in one snapshot of PET-MAD's zero-point and 300 K vibrations. The channel's edges are HSE06's at r²SCAN's lattice, with the valence edge raised as spin–orbit coupling raises r²SCAN's. The code is our DFT code, but for the channel's lattice and spin–orbit shift and the glass's ε∞, which are VASP's.", "check_against_measurements": {"summary": "This method failed its check, against internal photoemission from one group on 12 channels and photoemission from seven groups on silicon. Between channels, a change in the insulator's conduction edge over the channel's valence edge was 0.68 eV off (root mean square), where 0.5 was allowed and predicting no change gives 0.70. A change of insulator was 0.69 eV off for electrons, against 0.64, and 0.87 for holes, against 0.92. Without silica, both were about twice as far off as predicting no change. Against internal photoemission, the conduction edges of insulators other than silica lay 0.5 eV too low on silicon, on average, and 0.5 eV too high on germanium. Barriers for holes were 0.7 eV too high on average, and Al₂O₃'s and HfO₂'s on silicon 0.9 to 2.3 eV too high. Nine of the alloy channels weren't compared, SiGe among them. The channel's gap, which the barrier for electrons subtracts, is unchecked, as are the density, the permittivity and the bonds.", "properties": {}}, "known_limit": "Where our DFT code holds a lanthanide's 4f shell in the core, it uses pslibrary's PAW files with an added f projector. That projector was set by agreement with VASP, so a repeat in VASP isn't wholly independent.", "caveats": ["The potential feels no long-range field, and it sets where the ions near the interface end up, and so the interface's dipole. Melting eight pairs again in r²SCAN moved their mean barriers by up to 0.7 eV, and the standard errors leave that out.", "A stack has a gap if r²SCAN gives it over 0.3 eV at its one k-point. The others are averaged in, and the mean is unsound if they are the majority.", "The learned potential treated Dy as Y. DFT has Dy with its 4f shell in the core, so the edges leave out any 4f levels.", "By our own rule, a cell is partly crystallised if its cations' strongest Bragg peak is over half a perfect crystal's. Glassy ones have 0.15 to 0.4 of it, and some lie between.", "The hybrid's gaps of these glasses can miss those of real films by about 2 eV either way. Silica's is 9.9 eV against a measured 8.9 (Afanas'ev and Stesmans, 2000)."], "against_photoemission": "This very pair wasn't compared. In the check's SiO₂ on 3C-SiC, the insulator's conduction edge over the channel's valence edge is within 0.1 eV of one group's measured value, and the barrier for holes is 1.09 eV above what follows from that group's gap of the insulator. This design may miss by another amount.", "this_stack": {"electron_barrier_ev": 3.488, "hole_barrier_ev": 1.55, "r2scan_gap_at_one_k_point_ev": 2.081}, "mean_of_all_stacks": {"electron_barrier_ev": 3.267, "hole_barrier_ev": 1.771, "percent_with_a_gap": 100.0}, "partly_crystallised": false, "strongest_bragg_peak_of_the_cations": 0.321, "mean_atom_of_the_channel_faces": {"bonds_to_insulator_anions": 2.05, "bonds_to_insulator_cations": 0.0, "bonds_along_the_face": 0.0, "share_with_under_four_bonds": 0.0}, "largest_force_left_ev_angstrom": 0.126, "quench_ps": 13.8, "structure_from_learned_potential": {"lattice_angstrom": [[8.708, 4.354, 0.0], [-4.354, 8.708, 0.0], [0.0, 0.0, 30.846]], "sites_fractional": [["Si", 0.0047, 0.0025, 0.422], ["Si", 0.2971, 0.0998, 0.4218], ["Si", 0.2303, 0.4008, 0.4283], ["Si", 0.509, 0.5043, 0.4205], ["Si", 0.4258, 0.8144, 0.4304], ["Si", 0.7158, 0.9054, 0.4201], ["Si", 0.5875, 0.1966, 0.4203], ["Si", 0.8646, 0.3013, 0.4234], ["Si", 0.7867, 0.5972, 0.4192], ["Si", 0.0669, 0.6901, 0.4253], ["C", 0.2528, 0.2526, 0.3887], ["C", 0.3535, 0.9468, 0.3904], ["C", 0.4502, 0.6595, 0.391], ["C", 0.5466, 0.3498, 0.3864], ["C", 0.651, 0.0506, 0.3867], ["C", 0.7484, 0.7524, 0.3859], ["C", 0.8395, 0.4483, 0.3855], ["C", 0.947, 0.1556, 0.3903], ["C", 0.0479, 0.8472, 0.3886], ["C", 0.1457, 0.5444, 0.3928], ["Si", 0.0991, 0.2037, 0.3539], ["Si", 0.2011, 0.8965, 0.354], ["Si", 0.2971, 0.6029, 0.3553], ["Si", 0.3981, 0.3003, 0.3518], ["Si", 0.4999, 0.9981, 0.3525], ["Si", 0.5976, 0.7031, 0.3523], ["Si", 0.6955, 0.3985, 0.3508], ["Si", 0.801, 0.1018, 0.3522], ["Si", 0.9004, 0.7998, 0.3518], ["Si", 0.9983, 0.496, 0.3538], ["C", 0.15, 0.05, 0.3176], ["C", 0.45, 0.15, 0.3176], ["C", 0.35, 0.45, 0.3176], ["C", 0.65, 0.55, 0.3176], ["C", 0.55, 0.85, 0.3176], ["C", 0.85, 0.95, 0.3176], ["C", 0.75, 0.25, 0.3176], ["C", 0.05, 0.35, 0.3176], ["C", 0.95, 0.65, 0.3176], ["C", 0.25, 0.75, 0.3176], ["Si", 0.0, 0.0, 0.2823], ["Si", 0.3, 0.1, 0.2823], ["Si", 0.2, 0.4, 0.2823], ["Si", 0.5, 0.5, 0.2823], ["Si", 0.4, 0.8, 0.2823], ["Si", 0.7, 0.9, 0.2823], ["Si", 0.6, 0.2, 0.2823], ["Si", 0.9, 0.3, 0.2823], ["Si", 0.8, 0.6, 0.2823], ["Si", 0.1, 0.7, 0.2823], ["C", 0.25, 0.25, 0.247], ["C", 0.35, 0.95, 0.247], ["C", 0.45, 0.65, 0.247], ["C", 0.55, 0.35, 0.247], ["C", 0.65, 0.05, 0.247], ["C", 0.75, 0.75, 0.247], ["C", 0.85, 0.45, 0.247], ["C", 0.95, 0.15, 0.247], ["C", 0.05, 0.85, 0.247], ["C", 0.15, 0.55, 0.247], ["Si", 0.1, 0.2, 0.2117], ["Si", 0.2, 0.9, 0.2117], ["Si", 0.3, 0.6, 0.2117], ["Si", 0.4, 0.3, 0.2117], ["Si", 0.5, 1.0, 0.2117], ["Si", 0.6, 0.7, 0.2117], ["Si", 0.7, 0.4, 0.2117], ["Si", 0.8, 0.1, 0.2117], ["Si", 0.9, 0.8, 0.2117], ["Si", 1.0, 0.5, 0.2117], ["C", 0.15, 0.05, 0.1764], ["C", 0.45, 0.15, 0.1764], ["C", 0.35, 0.45, 0.1764], ["C", 0.65, 0.55, 0.1764], ["C", 0.55, 0.85, 0.1764], ["C", 0.85, 0.95, 0.1764], ["C", 0.75, 0.25, 0.1764], ["C", 0.05, 0.35, 0.1764], ["C", 0.95, 0.65, 0.1764], ["C", 0.25, 0.75, 0.1764], ["Si", 0.0, 0.0, 0.1412], ["Si", 0.3, 0.1, 0.1412], ["Si", 0.2, 0.4, 0.1412], ["Si", 0.5, 0.5, 0.1412], ["Si", 0.4, 0.8, 0.1412], ["Si", 0.7, 0.9, 0.1412], ["Si", 0.6, 0.2, 0.1412], ["Si", 0.9, 0.3, 0.1412], ["Si", 0.8, 0.6, 0.1412], ["Si", 0.1, 0.7, 0.1412], ["C", 0.25, 0.25, 0.1059], ["C", 0.35, 0.95, 0.1059], ["C", 0.45, 0.65, 0.1059], ["C", 0.55, 0.35, 0.1059], ["C", 0.65, 0.05, 0.1059], ["C", 0.75, 0.75, 0.1059], ["C", 0.85, 0.45, 0.1059], ["C", 0.95, 0.15, 0.1059], ["C", 0.05, 0.85, 0.1059], ["C", 0.15, 0.55, 0.1059], ["Si", 0.0975, 0.1977, 0.0687], ["Si", 0.2039, 0.9004, 0.0692], ["Si", 0.2999, 0.6003, 0.0734], ["Si", 0.4016, 0.2964, 0.0704], ["Si", 0.4975, 0.0038, 0.068], ["Si", 0.5977, 0.7047, 0.0726], ["Si", 0.7007, 0.398, 0.0707], ["Si", 0.802, 0.102, 0.0681], ["Si", 0.9011, 0.8009, 0.0723], ["Si", 0.9979, 0.5002, 0.0728], ["C", 0.1551, 0.0471, 0.0297], ["C", 0.4528, 0.1552, 0.0292], ["C", 0.3457, 0.4515, 0.0394], ["C", 0.6489, 0.555, 0.0402], ["C", 0.5457, 0.8491, 0.034], ["C", 0.8556, 0.9456, 0.0354], ["C", 0.7506, 0.254, 0.0296], ["C", 0.0423, 0.3558, 0.036], ["C", 0.9494, 0.6488, 0.0383], ["C", 0.2549, 0.7427, 0.0363], ["Si", 0.0103, 0.9643, 0.9972], ["Si", 0.2977, 0.1303, 0.9933], ["Si", 0.1954, 0.4097, 0.0058], ["Si", 0.4983, 0.5007, 0.0091], ["Si", 0.4042, 0.7725, 0.999], ["Si", 0.7023, 0.8976, 0.0027], ["Si", 0.6051, 0.2093, 0.9878], ["Si", 0.8919, 0.3372, 0.9974], ["Si", 0.7925, 0.6169, 0.0063], ["Si", 0.1037, 0.6841, 0.0046], ["O", 0.6011, 0.5602, 0.732], ["O", 0.9471, 0.7019, 0.8181], ["O", 0.3529, 0.0837, 0.9447], ["Si", 0.0384, 0.3143, 0.4982], ["O", 0.2294, 0.8896, 0.788], ["O", 0.6491, 0.5507, 0.4469], ["O", 0.3631, 0.8247, 0.4807], ["O", 0.9722, 0.0299, 0.9528], ["O", 0.5365, 0.6405, 0.5943], ["O", 0.0938, 0.511, 0.7019], ["O", 0.2981, 0.6203, 0.7791], ["Si", 0.8945, 0.7854, 0.6283], ["O", 0.2416, 0.6347, 0.5409], ["O", 0.6888, 0.0474, 0.5312], ["Si", 0.3333, 0.7813, 0.7686], ["O", 0.3994, 0.2301, 0.7448], ["Dy", 0.5263, 0.5594, 0.7996], ["Dy", 0.0907, 0.5265, 0.7734], ["O", 0.4467, 0.1417, 0.4484], ["O", 0.215, 0.2505, 0.6056], ["O", 0.6504, 0.291, 0.7224], ["O", 0.1616, 0.5115, 0.8505], ["Dy", 0.1465, 0.0238, 0.5964], ["O", 0.1839, 0.3258, 0.4728], ["Si", 0.2225, 0.7704, 0.5129], ["Si", 0.6635, 0.4444, 0.6997], ["O", 0.7567, 0.8087, 0.7644], ["O", 0.8542, 0.7925, 0.5787], ["O", 0.4914, 0.7875, 0.7883], ["Si", 0.5648, 0.4783, 0.6026], ["O", 0.6358, 0.3501, 0.8483], ["O", 0.723, 0.244, 0.4472], ["Dy", 0.1629, 0.7708, 0.6814], ["O", 0.5388, 0.3769, 0.978], ["O", 0.3286, 0.1374, 0.8227], ["Si", 0.4216, 0.7559, 0.6059], ["O", 0.3772, 0.3891, 0.8126], ["O", 0.0244, 0.8867, 0.6407], ["Si", 0.5495, 0.1624, 0.7361], ["O", 0.5004, 0.8618, 0.6421], ["Dy", 0.4868, 0.1784, 0.8754], ["O", 0.7466, 0.7521, 0.9769], ["Si", 0.4329, 0.0126, 0.6556], ["O", 0.3004, 0.3316, 0.8925], ["O", 0.5801, 0.4539, 0.6552], ["O", 0.3628, 0.7922, 0.7171], ["Dy", 0.1297, 0.0272, 0.8306], ["O", 0.1964, 0.9397, 0.8897], ["O", 0.3753, 0.4616, 0.4483], ["Si", 0.8469, 0.5794, 0.8366], ["O", 0.9371, 0.2842, 0.9504], ["O", 0.1528, 0.0465, 0.4457], ["Dy", 0.645, 0.8962, 0.8234], ["O", 0.1317, 0.8952, 0.5329], ["O", 0.3733, 0.16, 0.5455], ["Si", 0.3385, 0.94, 0.9143], ["O", 0.6379, 0.2345, 0.9323], ["O", 0.0342, 0.4049, 0.5418], ["O", 0.0592, 0.8145, 0.977], ["O", 0.9717, 0.1695, 0.5084], ["Dy", 0.8694, 0.2824, 0.576], ["Dy", 0.1782, 0.4927, 0.5906], ["Dy", 0.795, 0.2303, 0.8118], ["O", 0.8241, 0.4848, 0.9758], ["O", 0.7015, 0.0791, 0.8579], ["O", 0.2907, 0.6792, 0.6284], ["O", 0.149, 0.7198, 0.4677], ["O", 0.4673, 0.1456, 0.6254], ["O", 0.7746, 0.7858, 0.6644], ["O", 0.0235, 0.7536, 0.7414], ["Dy", 0.6097, 0.7878, 0.7076], ["O", 0.1466, 0.544, 0.976], ["Dy", 0.8845, 0.9578, 0.5327], ["O", 0.6248, 0.0957, 0.7776], ["Dy", 0.0608, 0.3707, 0.8973], ["O", 0.8592, 0.9491, 0.4484], ["O", 0.6646, 0.0334, 0.9742], ["Si", 0.9685, 0.4941, 0.6677], ["O", 0.8255, 0.4738, 0.6941], ["O", 0.2712, 0.9871, 0.6581], ["O", 0.5815, 0.8653, 0.4497], ["O", 0.6878, 0.4089, 0.578], ["Dy", 0.4908, 0.9968, 0.5202], ["Dy", 0.8241, 0.1155, 0.9148], ["O", 0.9402, 0.0828, 0.5884], ["O", 0.1462, 0.2921, 0.7794], ["Si", 0.3041, 0.257, 0.7871], ["Si", 0.3163, 0.4589, 0.8593], ["O", 0.5286, 0.0395, 0.7001], ["O", 0.8691, 0.4571, 0.8007], ["O", 0.4643, 0.6292, 0.9777], ["O", 0.9415, 0.3845, 0.4608], ["O", 0.9304, 0.9674, 0.7992], ["O", 0.3485, 0.8341, 0.9544], ["O", 0.4168, 0.4012, 0.5905], ["O", 0.9855, 0.6378, 0.6391], ["O", 0.6939, 0.6497, 0.8427], ["Si", 0.9195, 0.8159, 0.7766], ["Si", 0.373, 0.2368, 0.5909], ["O", 0.9846, 0.3833, 0.6298], ["O", 0.9655, 0.203, 0.8617], ["O", 0.232, 0.2781, 0.9764], ["O", 0.8728, 0.512, 0.8845], ["O", 0.9166, 0.6518, 0.4465], ["Dy", 0.6457, 0.4757, 0.9054], ["O", 0.3858, 0.8643, 0.5682], ["O", 0.4713, 0.9482, 0.8826], ["O", 0.4445, 0.5562, 0.8719]]}, "structure_after_r2scan": {"lattice_angstrom": [[8.708, 4.354, 0.0], [-4.354, 8.708, 0.0], [0.0, 0.0, 30.846]], "sites_fractional": [["Si", 0.0058, 0.0015, 0.4208], ["Si", 0.2982, 0.0983, 0.4214], ["Si", 0.23, 0.3979, 0.4278], ["Si", 0.5087, 0.5032, 0.4203], ["Si", 0.4283, 0.8106, 0.4281], ["Si", 0.7184, 0.9053, 0.4198], ["Si", 0.5882, 0.1959, 0.42], ["Si", 0.866, 0.3, 0.4243], ["Si", 0.7866, 0.5967, 0.4191], ["Si", 0.0685, 0.6895, 0.4258], ["C", 0.2534, 0.2512, 0.3883], ["C", 0.3538, 0.9455, 0.3899], ["C", 0.4517, 0.6577, 0.3899], ["C", 0.5471, 0.3493, 0.3863], ["C", 0.6521, 0.0504, 0.3864], ["C", 0.7497, 0.7518, 0.3857], ["C", 0.8407, 0.4469, 0.3862], ["C", 0.9481, 0.1559, 0.39], ["C", 0.0499, 0.8455, 0.3884], ["C", 0.1468, 0.5439, 0.3932], ["Si", 0.0998, 0.2035, 0.3539], ["Si", 0.2016, 0.8962, 0.3539], ["Si", 0.2976, 0.6019, 0.3552], ["Si", 0.3986, 0.3001, 0.3519], ["Si", 0.5008, 0.9981, 0.3525], ["Si", 0.599, 0.7029, 0.3521], ["Si", 0.6965, 0.3982, 0.3512], ["Si", 0.8014, 0.1023, 0.3523], ["Si", 0.9014, 0.7993, 0.3519], ["Si", 0.9985, 0.496, 0.3542], ["C", 0.15, 0.05, 0.3176], ["C", 0.45, 0.15, 0.3176], ["C", 0.35, 0.45, 0.3176], ["C", 0.65, 0.55, 0.3176], ["C", 0.55, 0.85, 0.3176], ["C", 0.85, 0.95, 0.3176], ["C", 0.75, 0.25, 0.3176], ["C", 0.05, 0.35, 0.3176], ["C", 0.95, 0.65, 0.3176], ["C", 0.25, 0.75, 0.3176], ["Si", 0.0, 0.0, 0.2823], ["Si", 0.3, 0.1, 0.2823], ["Si", 0.2, 0.4, 0.2823], ["Si", 0.5, 0.5, 0.2823], ["Si", 0.4, 0.8, 0.2823], ["Si", 0.7, 0.9, 0.2823], ["Si", 0.6, 0.2, 0.2823], ["Si", 0.9, 0.3, 0.2823], ["Si", 0.8, 0.6, 0.2823], ["Si", 0.1, 0.7, 0.2823], ["C", 0.25, 0.25, 0.247], ["C", 0.35, 0.95, 0.247], ["C", 0.45, 0.65, 0.247], ["C", 0.55, 0.35, 0.247], ["C", 0.65, 0.05, 0.247], ["C", 0.75, 0.75, 0.247], ["C", 0.85, 0.45, 0.247], ["C", 0.95, 0.15, 0.247], ["C", 0.05, 0.85, 0.247], ["C", 0.15, 0.55, 0.247], ["Si", 0.1, 0.2, 0.2117], ["Si", 0.2, 0.9, 0.2117], ["Si", 0.3, 0.6, 0.2117], ["Si", 0.4, 0.3, 0.2117], ["Si", 0.5, 1.0, 0.2117], ["Si", 0.6, 0.7, 0.2117], ["Si", 0.7, 0.4, 0.2117], ["Si", 0.8, 0.1, 0.2117], ["Si", 0.9, 0.8, 0.2117], ["Si", 1.0, 0.5, 0.2117], ["C", 0.15, 0.05, 0.1764], ["C", 0.45, 0.15, 0.1764], ["C", 0.35, 0.45, 0.1764], ["C", 0.65, 0.55, 0.1764], ["C", 0.55, 0.85, 0.1764], ["C", 0.85, 0.95, 0.1764], ["C", 0.75, 0.25, 0.1764], ["C", 0.05, 0.35, 0.1764], ["C", 0.95, 0.65, 0.1764], ["C", 0.25, 0.75, 0.1764], ["Si", 0.0, 0.0, 0.1412], ["Si", 0.3, 0.1, 0.1412], ["Si", 0.2, 0.4, 0.1412], ["Si", 0.5, 0.5, 0.1412], ["Si", 0.4, 0.8, 0.1412], ["Si", 0.7, 0.9, 0.1412], ["Si", 0.6, 0.2, 0.1412], ["Si", 0.9, 0.3, 0.1412], ["Si", 0.8, 0.6, 0.1412], ["Si", 0.1, 0.7, 0.1412], ["C", 0.25, 0.25, 0.1059], ["C", 0.35, 0.95, 0.1059], ["C", 0.45, 0.65, 0.1059], ["C", 0.55, 0.35, 0.1059], ["C", 0.65, 0.05, 0.1059], ["C", 0.75, 0.75, 0.1059], ["C", 0.85, 0.45, 0.1059], ["C", 0.95, 0.15, 0.1059], ["C", 0.05, 0.85, 0.1059], ["C", 0.15, 0.55, 0.1059], ["Si", 0.0983, 0.1975, 0.069], ["Si", 0.2043, 0.8997, 0.0696], ["Si", 0.3005, 0.5995, 0.073], ["Si", 0.4022, 0.2964, 0.0701], ["Si", 0.4975, 0.0038, 0.0678], ["Si", 0.5973, 0.7035, 0.0722], ["Si", 0.7013, 0.398, 0.0704], ["Si", 0.8027, 0.1019, 0.068], ["Si", 0.9016, 0.8009, 0.072], ["Si", 0.9979, 0.4997, 0.0726], ["C", 0.1574, 0.0476, 0.0314], ["C", 0.4541, 0.1556, 0.0296], ["C", 0.3478, 0.4506, 0.039], ["C", 0.6491, 0.5539, 0.0398], ["C", 0.545, 0.8488, 0.0339], ["C", 0.8568, 0.9465, 0.0351], ["C", 0.7531, 0.2537, 0.0298], ["C", 0.0437, 0.3551, 0.0359], ["C", 0.9495, 0.648, 0.0385], ["C", 0.2538, 0.7424, 0.0366], ["Si", 0.0153, 0.9669, 0.9981], ["Si", 0.2977, 0.1297, 0.9945], ["Si", 0.1967, 0.41, 0.0058], ["Si", 0.5001, 0.4984, 0.0076], ["Si", 0.4021, 0.7711, 0.999], ["Si", 0.7026, 0.8961, 0.003], ["Si", 0.6099, 0.2076, 0.9878], ["Si", 0.8941, 0.3363, 0.9971], ["Si", 0.793, 0.6166, 0.0064], ["Si", 0.1032, 0.6847, 0.0045], ["O", 0.6626, 0.5181, 0.7405], ["O", 0.9902, 0.6796, 0.8176], ["O", 0.353, 0.0774, 0.9477], ["Si", 0.0436, 0.3095, 0.5001], ["O", 0.2698, 0.8763, 0.783], ["O", 0.6486, 0.5501, 0.4463], ["O", 0.3687, 0.8078, 0.4783], ["O", 0.0019, 0.0424, 0.9538], ["O", 0.5717, 0.6202, 0.5887], ["O", 0.1463, 0.4865, 0.7051], ["O", 0.3405, 0.6067, 0.7847], ["Si", 0.9448, 0.7477, 0.6284], ["O", 0.2664, 0.6201, 0.5386], ["O", 0.7122, 0.9586, 0.5276], ["Si", 0.3794, 0.7637, 0.7699], ["O", 0.4501, 0.2181, 0.7434], ["Dy", 0.5647, 0.5441, 0.804], ["Dy", 0.1361, 0.5058, 0.7768], ["O", 0.4474, 0.1402, 0.4473], ["O", 0.2642, 0.2127, 0.5919], ["O", 0.6848, 0.2606, 0.7072], ["O", 0.1963, 0.4853, 0.8523], ["Dy", 0.1813, 0.9934, 0.6002], ["O", 0.1846, 0.3193, 0.472], ["Si", 0.2376, 0.7563, 0.5119], ["Si", 0.7133, 0.4236, 0.7005], ["O", 0.8033, 0.7794, 0.7587], ["O", 0.9185, 0.7585, 0.578], ["O", 0.5354, 0.7743, 0.7908], ["Si", 0.6045, 0.4686, 0.6086], ["O", 0.6763, 0.336, 0.848], ["O", 0.7236, 0.2411, 0.4472], ["Dy", 0.2117, 0.7368, 0.6831], ["O", 0.5434, 0.3732, 0.9771], ["O", 0.3801, 0.1099, 0.8185], ["Si", 0.4603, 0.7359, 0.6042], ["O", 0.4143, 0.3681, 0.8132], ["O", 0.0661, 0.853, 0.6448], ["Si", 0.5951, 0.1421, 0.7319], ["O", 0.5409, 0.8325, 0.6421], ["Dy", 0.5185, 0.1577, 0.8738], ["O", 0.7481, 0.752, 0.9772], ["Si", 0.4708, 0.9812, 0.6573], ["O", 0.3306, 0.2988, 0.8911], ["O", 0.6242, 0.4966, 0.6617], ["O", 0.4136, 0.7521, 0.7183], ["Dy", 0.1657, 0.0197, 0.8246], ["O", 0.215, 0.9409, 0.8857], ["O", 0.374, 0.4613, 0.4475], ["Si", 0.8887, 0.56, 0.8376], ["O", 0.9347, 0.2866, 0.9492], ["O", 0.1531, 0.0449, 0.445], ["Dy", 0.7071, 0.8853, 0.8154], ["O", 0.168, 0.8882, 0.535], ["O", 0.487, 0.1761, 0.5437], ["Si", 0.3469, 0.9383, 0.9159], ["O", 0.6539, 0.2305, 0.9324], ["O", 0.0553, 0.3987, 0.544], ["O", 0.0543, 0.8148, 0.9776], ["O", 0.9793, 0.1655, 0.5137], ["Dy", 0.9169, 0.2623, 0.5837], ["Dy", 0.2221, 0.4703, 0.5887], ["Dy", 0.8332, 0.2211, 0.8135], ["O", 0.8255, 0.4848, 0.9758], ["O", 0.7306, 0.0614, 0.8568], ["O", 0.3322, 0.6538, 0.6265], ["O", 0.139, 0.7226, 0.4704], ["O", 0.499, 0.1151, 0.6273], ["O", 0.8174, 0.7419, 0.6612], ["O", 0.0705, 0.7223, 0.7415], ["Dy", 0.6523, 0.7364, 0.7041], ["O", 0.1481, 0.5444, 0.9764], ["Dy", 0.9201, 0.9335, 0.5347], ["O", 0.6823, 0.0884, 0.773], ["Dy", 0.0944, 0.3442, 0.9008], ["O", 0.8627, 0.9489, 0.4468], ["O", 0.6694, 0.0324, 0.9744], ["Si", 0.0259, 0.4617, 0.67], ["O", 0.8769, 0.439, 0.6931], ["O", 0.3098, 0.9537, 0.6614], ["O", 0.5812, 0.865, 0.4476], ["O", 0.7303, 0.3814, 0.5921], ["Dy", 0.5124, 0.9753, 0.5182], ["Dy", 0.8409, 0.106, 0.9159], ["O", 0.9725, 0.0545, 0.5917], ["O", 0.1905, 0.2609, 0.7799], ["Si", 0.3518, 0.2348, 0.7856], ["Si", 0.3506, 0.4316, 0.8606], ["O", 0.5647, 0.0074, 0.7015], ["O", 0.9149, 0.4372, 0.8019], ["O", 0.4635, 0.6288, 0.9778], ["O", 0.9415, 0.376, 0.4636], ["O", 0.9639, 0.9388, 0.7981], ["O", 0.3377, 0.8288, 0.9551], ["O", 0.4581, 0.3815, 0.6025], ["O", 0.0387, 0.6012, 0.639], ["O", 0.7377, 0.6349, 0.8424], ["Si", 0.9631, 0.7872, 0.7747], ["Si", 0.4301, 0.2162, 0.5899], ["O", 0.0553, 0.347, 0.6339], ["O", 0.9944, 0.1855, 0.8631], ["O", 0.2316, 0.2785, 0.9755], ["O", 0.9124, 0.4938, 0.8854], ["O", 0.9179, 0.6477, 0.4459], ["Dy", 0.6838, 0.4565, 0.9069], ["O", 0.4165, 0.8527, 0.5701], ["O", 0.49, 0.9437, 0.89], ["O", 0.4797, 0.5261, 0.875]]}, "definitions": "The barrier for holes is the channel's valence edge less the insulator's, and that for electrons is the insulator's conduction edge less the channel's. By our own rule, the glass's valence edge passes over one filled level for every 20 anions, which in oxides usually puts it 0.2 to 0.7 eV under the highest, and with nitrogen can put it further. Its conduction edge passes over up to as many empty levels that are spread over fewer than ten atoms.", "run_times": ["r²SCAN and HSE06 on the channel's crystal in our DFT code (8 atoms): 9 s on 16 vCPUs (AMD EPYC).", "melt, quench and vibrations of the glass with PET-MAD, 6 runs (110 atoms): 1,764 to 3,794 s each on 4 vCPUs (AMD EPYC).", "r²SCAN relaxation of the glass in our DFT code, 6 runs (110 atoms): 126 to 556 s each on 16 vCPUs (AMD EPYC, Intel Xeon).", "levels of the glass in our DFT code, once with HSE06 and twice with dielectric-dependent PBE0, 6 runs (110 atoms): 210 to 660 s each on 16 vCPUs (AMD EPYC, Intel Xeon).", "melt and quench of the insulator on the channel with PET-MAD, 10 runs (238 atoms): 694 to 1,422 s each on 16 vCPUs (AMD EPYC, Intel Xeon).", "r²SCAN relaxation of the stack in our DFT code, 10 runs (238 atoms): 95 to 222 s each on 16 vCPUs (AMD EPYC, Intel Xeon)."]}